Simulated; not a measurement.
{"formula": "C5H5Cs", "space_group": "Pnma", "property": "band gap", "method": {"name": "HSE06, without phonons or spin–orbit coupling, but for the values that name the coupling", "program": "dft"}, "notes": ["HSE06's band edges were sought on its k-mesh, at points where the ground state's bands lie at or near their edges, and where its own levels pointed to a narrower gap. So a place that symmetry doesn't fix is usually taken from those bands, and is only rough.", "Coordinates of k are in the reciprocal axes of the conventional cell."], "structure": {"cell": {"a": 11.371, "b": 8.57, "c": 5.498}, "sites": [["Cs", "4c", 0.138, 0.25, 0.0188], ["C", "4c", 0.4265, 0.25, 0.0635], ["C", "8d", 0.1026, 0.6165, 0.7011], ["C", "8d", 0.1498, 0.6675, 0.9252], ["H", "4c", 0.4588, 0.25, 0.8786], ["H", "8d", 0.0904, 0.4975, 0.6394], ["H", "8d", 0.1796, 0.5954, 0.075]], "relaxed_in": "r²SCAN+rVV10", "starting_structure": "a measured one from the Crystallography Open Database"}, "values": {"band_gap_eV": 5.04, "gap_type": "indirect, but nearly direct", "valence_top_at": "zone-boundary point k = (0.5, 0, 0)", "conduction_bottom_at": "Γ", "least_direct_gap_eV": 5.06, "least_direct_gap_at": "near k = (0, 0, 0.08)", "band_gap_with_spin_orbit_eV": 5.04}, "ground_state": {"method": "r²SCAN+rVV10", "program": "dft", "energy_above_hull_meV_per_atom": 49, "band_gap_eV": 4.3, "magnetic_order": "none"}, "notes_on_the_results": {"notes": ["At their nearest, the two edges' k-points lie 0.28 Å⁻¹ apart.", "Spin–orbit coupling doesn't change the gap in r²SCAN on this structure, and so is taken not to change HSE06's.", "The remaining notes are on the crystal's structure and ground state.", "Its volume ends 7% smaller than in the measured structure from which it began. The calculation leaves out thermal and zero-point expansion."], "on_the_method": {"known_error": "In our tests on crystals other than halides to which it gave 4 to 6 eV, HSE06 missed 14 measured band gaps by 0.4 eV on average, nearly always too narrow, and 28 edges of absorption by as much, either way."}}, "run_times": {"this_property": ["HSE06 single point with band energies (44 atoms, 18 k-points, bands at 8 k-points): 36 s on 16 vCPUs (AMD EPYC).", "r²SCAN single point (44 atoms, 24 k-points): 18 s on 4 vCPUs (AMD EPYC).", "r²SCAN single point (44 atoms, 90 k-points): 9 s on 16 vCPUs (AMD EPYC).", "r²SCAN single point with band energies, 3 runs (44 atoms, 24 k-points): from 11 s (bands at 43 k-points) to 17 s (bands at 20 k-points) on 16 vCPUs (AMD EPYC), summing to 39 s.", "r²SCAN+SOC single point with band energies (44 atoms, 24 k-points, with a search for the band edges over many further k-points): 23 s on 16 vCPUs (AMD EPYC).", "Together these used 30 vCPU-minutes.", "Of these, the runs added for a study of the band edges with spin–orbit coupling (methods run: r²SCAN, r²SCAN+SOC) used 20 vCPU-minutes.", "A calculation may also rest on runs that weren't added for it."]}}